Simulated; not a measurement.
{"formula": "Ti2Fe2Pt2GaAl", "space_group": "P-4m2", "property": "orbital make-up of the electronic states", "method": {"name": "r²SCAN, with Löwdin's projections of the states", "program": "our DFT code", "known_error": "In our tests on 61 crystals, our DFT code and VASP agreed within 0.05 eV on a centre and 1 point on a share nine times in ten, but another choice of orbitals often changes a share by 10 to 60% of itself, and typically moves a centre by 0.1 eV, or by 0.3 for an early metal's d and 0.7 for a metal's p."}, "notes": ["Our DFT code projects the states on free atoms' orbitals, made orthogonal by Löwdin's method, and our own script averages over energy, so counts and shares are approximate.", "A shell's centre is the mean energy of the middle 80% of its filled states, over all its element's atoms, and its marks are the means around their 10% and 90% points. Its count includes its share of the bonds, so a formally empty shell has one too.", "Energies are from the Fermi level, and states are counted down to −12 eV, or −17 for Ti 3d, Ga 4s, Ga 4p and Al 3p. A shell may have gaps between its marks, so its centre is a mean and needn't be a level. Weight in a distant band can pull a mark far out, and the centre too.", "Densities of states are of both spins, and are converged to about 5%, except beside narrow peaks and in dips. Those at the Fermi level are averaged over about 0.1 eV, so beside a steep edge they take in its tail.", "The rest of the states lies in shells that aren't named, such as most elements' outer s, or in no orbital, as between the atoms. Most metals' empty p shells aren't projected on, so their neighbours' counts and shares take in part of that weight.", "These states are calculated without spin–orbit coupling, which would split Pt 5d.", "The remaining notes are on the crystal's structure and ground state.", "r²SCAN puts the magnetic metals Cr, Fe and Co too low in energy beside many of their compounds, so one that has been made can seem unstable, most of all where that element is among its competing phases.", "r²SCAN can give a metal moments that are too large, or that the real one lacks, and can choose the wrong order."], "caution": "The crystal's structure or ground state is in some doubt; see the notes after the results.", "values": {"filled_shells": {"Ti 3d": {"electrons_per_atom": 2.9, "centre_eV": -2.46, "lower_mark_eV": -5.7, "upper_mark_eV": -0.5}, "Fe 3d": {"electrons_per_atom": 6.9, "centre_eV": -1.71, "lower_mark_eV": -3.8, "upper_mark_eV": -0.5}, "Pt 5d": {"electrons_per_atom": 8.9, "centre_eV": -4.58, "lower_mark_eV": -5.9, "upper_mark_eV": -2.6}, "Ga 4s": {"electrons_per_atom": 1.2, "centre_eV": -7.65, "lower_mark_eV": -9.6, "upper_mark_eV": -2.6}, "Ga 4p": {"electrons_per_atom": 2.7, "centre_eV": -3.81, "lower_mark_eV": -6.6, "upper_mark_eV": -1.0}, "Al 3p": {"electrons_per_atom": 2.6, "centre_eV": -3.78, "lower_mark_eV": -6.6, "upper_mark_eV": -1.0}}, "states_at_the_fermi_level_per_eV_per_atom": 0.32, "mean_states_per_eV_per_atom_in_ranges_from_the_fermi_level": {"−1.5 to 0 eV": 0.89, "−0.3 to 0 eV": 0.52, "0 to 0.3 eV": 0.3, "0 to 1.5 eV": 0.54}, "shares_at_the_fermi_level_percent": {"Fe 3d": 39, "Ti 3d": 29, "Pt 5d": 12, "Al 3p": 6, "Ga 4p": 5, "Ga 4s": 1, "the rest": 9}, "states_at_the_fermi_level_per_eV_per_atom_of_its_element": {"Ti 3d": 0.37, "Fe 3d": 0.5, "Pt 5d": 0.15, "Ga 4s": 0.021, "Ga 4p": 0.14, "Al 3p": 0.15}}, "structure": {"cell": {"a": 4.293, "c": 6.058}, "sites": [["Ti", "1a", 0, 0, 0], ["Ti", "1c", 0.5, 0.5, 0.5], ["Fe", "2g", 0, 0.5, 0.2476], ["Pt", "2g", 0, 0.5, 0.7448], ["Ga", "1b", 0.5, 0.5, 0], ["Al", "1d", 0, 0, 0.5]], "relaxed_in": "r²SCAN", "starting_structure": "a calculated one from the Open Quantum Materials Database"}, "ground_state": {"method": "r²SCAN", "program": "our DFT code", "energy_above_hull_meV_per_atom": 22, "magnetic_order": "antiferromagnetic"}, "notes_on_the_results": {"notes": ["Within 1.5 eV of the Fermi level the density of states, per eV and atom and averaged over about 0.1 eV, is highest (1.62) at the upper end of that range. Within 1.5 eV of the Fermi level it is lowest (0.30) at +0.15 eV.", "The remaining notes are on the crystal's structure and ground state.", "In its magnetic order, a distortion strains the crystal by up to 0.3%, which is averaged out in the structure that is given."]}, "run_times": {"this_property": ["Our DFT code, r²SCAN single point with density of states (16 atoms, 6×6×6 k-mesh, 11×11×11 k-mesh for the density of states, spin-polarised): 3.4 min on 16 vCPUs (AMD EPYC)."]}}